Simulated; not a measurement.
{"formula": "Ge", "space_group": "P6_3/mmc", "property": "elastic stiffness", "method": {"name": "r²SCAN, from the stresses under strains of about 1% with the atoms relaxed, at 0 K", "program": "dft", "known_error": "In our tests of r²SCAN on semiconductors and insulators without moments, the bulk modulus was typically 6% from the measured one (167 crystals), and the shear modulus 4%, mostly too high (57)."}, "notes": ["The constants are the independent ones, in Voigt's notation, with x along a and y in the plane of a and b.", "The first three moduli are a polycrystal's, as Hill's means of Reuss's and Voigt's bounds, and they give the sound speeds and the Debye temperature. The hydrostatic bulk modulus is a single crystal's, in the limit of zero pressure. The minimum conductivity is Cahill's estimate of what vibrations alone would carry in the same solid fully disordered, at high temperature, and isn't the crystal's.", "An elastically stable crystal can still have unstable vibrations."], "caution": "The crystal's structure or ground state is in some doubt; see the notes after the results.", "structure": {"cell": {"a": 4.004, "c": 13.144}, "sites": [["Ge", "4e", 0, 0, 0.0932], ["Ge", "4f", "1/3", "2/3", 0.1559]], "relaxed_in": "r²SCAN", "starting_structure": "a calculated one from the Materials Project"}, "values": {"bulk_modulus_GPa": 71.3, "shear_modulus_GPa": 55.3, "young_modulus_GPa": 132, "poisson_ratio": 0.19, "elastically_stable": true, "elastic_constants_GPa": {"C11": 152, "C12": 37.8, "C13": 23.5, "C33": 169, "C44": 46.8}, "density_g_per_cm3": 5.29, "hydrostatic_bulk_modulus_GPa": 71.3, "bulk_modulus_bounds_GPa": [71.3, 71.3], "shear_modulus_bounds_GPa": [54.6, 56.0], "universal_anisotropy_index": 0.13, "bulk_over_shear_modulus": 1.29, "young_moduli_along_x_y_z_GPa": [141, 141, 163], "linear_compressibilities_along_x_y_z_per_TPa": [4.7, 4.7, 4.62], "longitudinal_sound_speed_km_per_s": 5.24, "transverse_sound_speed_km_per_s": 3.23, "mean_sound_speed_km_per_s": 3.57, "debye_temperature_K": 374, "minimum_lattice_thermal_conductivity_W_per_m_K": 0.81}, "measured": ["Measured on Ge (diamond, Fd-3m): Debye temperature 378 K.", "Measured on Ge (Fd-3m): Debye temperature 374 K (compiled low-temperature limit).", "Measured on Ge (Fd-3m): Debye temperature 374 K (pure).", "Measured on Ge (diamond, Fd-3m): Poisson's ratio 0.26 (300 K).", "Measured on Ge (Fd-3m): Poisson's ratio 0.27 (298 K).", "Measured on Ge (diamond, Fd-3m): Young's modulus 136 GPa (isotropic polycrystal average).", "Measured on Ge (Fd-3m): Young's modulus 131.6 GPa (isotropic aggregate from single-crystal elastic constants).", "Measured on Ge (diamond, Fd-3m): Young's modulus 137.1 GPa (single crystal, in the (111) plane).", "Measured on Ge (diamond, Fd-3m): bulk modulus 75 GPa (single crystal, adiabatic).", "Measured on Ge (Fd-3m): bulk modulus 74.9 GPa (298 K).", "Measured on Ge (Fd-3m): bulk modulus 77.2 GPa (isothermal).", "Measured on Ge (diamond cubic, Fd-3m): density 5.35 g/cm³ (given as specific gravity).", "Measured on Ge (diamond type, Fd-3m): density 5.35 g/cm³.", "Measured on Ge (α, Fd-3m): density 5.32 g/cm³.", "Measured on Ge (Fd-3m): longitudinal speed of sound 5.41 km/s.", "Measured on Ge (Fd-3m): longitudinal speed of sound 5.32 km/s.", "Measured on Ge (Fd-3m): shear modulus 53 GPa.", "Measured on Ge (Fd-3m): shear modulus 54.8 GPa.", "Measured on Ge (Fd-3m): shear modulus 52 GPa (300 K).", "Measured on Ge (Fd-3m): transverse speed of sound 3.26 km/s.", "Measured on Ge (Fd-3m): transverse speed of sound 3.1 km/s (293 K).", "Measured on Ge (cubic, Fd-3m): transverse speed of sound 3.2 km/s."], "ground_state": {"method": "r²SCAN", "program": "dft", "energy_above_hull_meV_per_atom": 8, "magnetic_order": "none"}, "notes_on_the_results": {"notes": ["The remaining notes are on the crystal's structure and ground state.", "Another structure of this formula, a measured one (COD 9011999) in space group Fd-3m, lies 7 meV per atom below the crystal.", "In r²SCAN, a gap as narrow as this crystal's is often half the real one, or less."]}, "run_times": {"this_property": ["r²SCAN relaxation in a fixed cell for the elastic constants, 4 runs (8 atoms, 1,734 k-points): from 9 s (2 steps) to 1.7 min (3 steps) on 16 vCPUs, summing to 3.2 min."]}}